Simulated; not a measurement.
{"formula": "Y4C7", "space_group": "P2_1/c", "property": "Seebeck coefficient against doping and temperature", "of": {"carriers": "holes"}, "method": {"name": "Boltzmann equation at a constant relaxation time, on HSE06's bands with spin–orbit coupling, as our own script fitted them to its levels and r²SCAN's", "program": "The DFT code and BoltzTraP2 26.3.1", "known_error": "In our tests on five undoped semimetals at 300 K, it had the wrong sign in two, and missed the measured coefficients by 8 to 79 μV/K, while it gave another, Fe₂VAl, a false gap of about 1 eV. In our tests on 16 doped crystals with gaps under 1 eV in r²SCAN, it missed 66 measured coefficients by 20 μV/K in the median, and nine in ten by under 70. Our checks add no k-points between the lines that a note describes, so a value can occasionally be off by several times what they show, above all where many bands cross near an edge, as in a supercell."}, "notes": ["The undoped values hang on the gap, and the coefficient above all on the assumption that electrons and holes have the same relaxation time. At 300 K they hold only for a perfect crystal, since a real one's defects can outnumber so few carriers.", "Each mass is that of one parabolic band with as many holes and the same conductivity or Seebeck coefficient. Those are of the holes alone, and count the undoped crystal's own among them.", "The values without an axis are for grains of all orientations side by side. In so low a symmetry the axes are the conductivity's principal ones, which are found anew at each doping and temperature.", "While one sign of carrier conducts, the coefficient depends on how the relaxation time changes with energy, and not on its length. The second set of values has scattering in proportion to the density of states, which in doped crystals missed measurements by more, nearly always falling short, and sometimes had the wrong sign.", "Doping only moves the Fermi level in the static crystal's bands, which is crude at 10²¹ per cm³. Phonon drag and polarons are left out, and whether the crystal can be so doped or so heated isn't calculated."], "caution": "Some of these results are doubtful; see the notes after them.", "values": {"net_doping_per_cm3": [1e+18, 1e+19, 1e+20, 1e+21], "seebeck_coefficient_microvolt_per_K": {"300 K": [423, 231, 78, 37], "600 K": [97, 302, 142, 67], "900 K": [-35, 152, 198, 95]}, "seebeck_coefficient_with_scattering_by_density_of_states_microvolt_per_K": {"300 K": [378, 190, 50, -18], "600 K": [-14, 242, 88, -31], "900 K": [-108, 41, 118, -21]}, "seebeck_coefficient_by_axis_microvolt_per_K": {"best conducting": {"300 K": [427, 235, 81, 29], "600 K": [-59, 313, 141, 54], "900 K": [-152, 248, 192, 81]}, "second": {"300 K": [416, 225, 74, 40], "600 K": [267, 282, 138, 67], "900 K": [118, 35, 190, 90]}, "third": {"300 K": [433, 240, 81, 61], "600 K": [null, 330, 182, 116], "900 K": [null, null, 277, 157]}}, "conductivity_over_relaxation_time_1e18_per_ohm_m_s": {"300 K": [0.072, 0.72, 6.9, 42], "600 K": [0.19, 0.7, 6.4, 39], "900 K": [0.94, 1.1, 5.6, 34]}, "conductivity_over_relaxation_time_by_axis_1e18_per_ohm_m_s": {"best conducting": {"300 K": [0.12, 1.2, 12, 63], "600 K": [0.29, 1.2, 11, 58], "900 K": [1.6, 1.5, 9.6, 52]}, "second": {"300 K": [0.085, 0.84, 7.4, 46], "600 K": [0.26, 0.79, 6.9, 41], "900 K": [1.1, 1.4, 6.0, 36]}, "third": {"300 K": [0.01, 0.1, 1.1, 18], "600 K": [null, 0.11, 1.1, 16], "900 K": [null, 0.19, 1.2, 15]}}, "undoped_seebeck_coefficient_microvolt_per_K": {"300 K": -139, "600 K": -72, "900 K": -59}, "undoped_seebeck_coefficient_with_scattering_by_density_of_states_microvolt_per_K": {"300 K": -284, "600 K": -152, "900 K": -123}, "undoped_seebeck_coefficient_by_axis_microvolt_per_K": {"best conducting": {"300 K": -341, "600 K": -209, "900 K": -170}, "second": {"300 K": 188, "600 K": 131, "900 K": 94}, "third": {"300 K": null, "600 K": null, "900 K": null}}, "undoped_conductivity_over_relaxation_time_1e18_per_ohm_m_s": {"300 K": 0.003, "600 K": 0.19, "900 K": 0.95}, "undoped_conductivity_over_relaxation_time_by_axis_1e18_per_ohm_m_s": {"best conducting": {"300 K": 0.0054, "600 K": 0.33, "900 K": 1.6}, "second": {"300 K": 0.0033, "600 K": 0.21, "900 K": 1.1}, "third": {"300 K": null, "600 K": null, "900 K": null}}, "undoped_carriers_of_each_sign_per_cm3": {"300 K": 1.6e+16, "600 K": 1.1e+18, "900 K": 6.2e+18}, "fermi_level_below_the_valence_band_top_eV": {"300 K": [-0.06, 0.0, 0.13, 0.42], "600 K": [-0.15, -0.06, 0.1, 0.39], "900 K": [-0.18, -0.13, 0.06, 0.35]}, "conductivity_mass_in_electron_masses": {"300 K": [0.39, 0.39, 0.41, 0.67], "600 K": [0.41, 0.41, 0.44, 0.73], "900 K": [0.47, 0.47, 0.51, 0.83]}, "seebeck_mass_in_electron_masses": {"300 K": [0.58, 0.58, 0.59, 1.2], "600 K": [0.59, 0.59, 0.61, 1.2], "900 K": [0.66, 0.66, 0.7, 1.1]}, "highest_power_factor_over_relaxation_time_1e10_W_per_m_K2_s": {"300 K": 5.9, "600 K": 18, "900 K": 31}, "doping_at_that_power_factor_per_cm3": {"300 K": 1e+21, "600 K": 1e+21, "900 K": 1e+21}, "seebeck_coefficient_at_that_power_factor_microvolt_per_K": {"300 K": 38, "600 K": 67, "900 K": 96}, "with_a_coefficient_of_at_least_100_microvolt_per_K": {"highest_power_factor_over_relaxation_time_1e10_W_per_m_K2_s": {"300 K": 4.8, "600 K": null, "900 K": 31}, "doping_at_that_power_factor_per_cm3": {"300 K": 4e+19, "600 K": null, "900 K": 9e+20}, "seebeck_coefficient_at_that_power_factor_microvolt_per_K": {"300 K": 128, "600 K": null, "900 K": 100}}, "gap_of_these_bands_eV": 0.33}, "structure": {"cell": {"a": 3.713, "b": 13.709, "c": 6.472, "beta": 104.62}, "sites": [["Y", "4e", 0.0544, 0.1632, 0.1604], ["Y", "4e", 0.3676, 0.0553, 0.7397], ["C", "2a", 0, 0, 0], ["C", "4e", 0.2665, 0.6048, 0.0495], ["C", "4e", 0.3803, 0.6964, 0.0472], ["C", "4e", 0.4676, 0.2162, 0.9239]], "relaxed_in": "r²SCAN", "starting_structure": "a calculated one from the Materials Project"}, "ground_state": {"method": "r²SCAN", "program": "dft", "energy_above_hull_meV_per_atom": 0, "magnetic_order": "none"}, "notes_on_the_results": {"notes": ["The bands are r²SCAN's, corrected by a fit to HSE06's own levels at 37 k-points. Near the edges the fit misses a point that is left out of it by about 5 meV, on average.", "The bands have a gap of 0.33 eV, against a gap of 0.05 eV in r²SCAN with spin–orbit coupling. HSE06 was made self-consistent on a thin k-mesh, which can widen a narrow gap by about 0.05 eV.", "The sums count the calculated bands' states within 1.2 eV of the band edges, with BoltzTraP2's limit on the Fermi function's argument (fd._FD_XMAX) set to 60. For the second set, our script finds the mean squared velocity at each energy in bins of 0.005 meV, on up to eight randomly shifted k-meshes.", "BoltzTraP2 interpolated the bands from 2,278 k-points that symmetry leaves distinct, and misses further points near the edges by about 1 meV. The crystal's lattice planes lie up to 13.7 Å apart, so each k-point near a band edge was put on a line of 16 across the zone, at right angles to those planes. As a check, the sums were repeated with lines of half as many, and with a Fourier series that is smoother from one line to the next, each time with other random shifts. That changes the given tables of Seebeck coefficients and conductivities by 5% or less, with a coefficient's size taken as at least 86 μV/K and at most 500. Any that it changes by over 5%, or doesn't give, is null, as is an axis's coefficient wherever its conductivity is. So is any mass or power factor that rests on one, or itself changes by over 10%, or whose best doping isn't settled.", "If the real crystal has a gap, even HSE06 may leave it too narrow or closed, since the structure was relaxed without one, which can move the bonds that set it.", "The undoped crystal's own electrons and holes change the coefficient by 10 μV/K or more up to 10¹⁹ per cm³ at 600 K and up to 10¹⁹ at 900 K, and the second set's often at heavier doping and lower temperature too. Those values, of which some even have their sign reversed, hang on the gap, and on giving electrons and holes the same relaxation time.", "The highest power factor is sought among the dopings of 10¹⁷ to 10²¹ per cm³ that give the coefficient the carriers' own sign, and leave the Fermi level within 0.5 eV of the gap. At 600 K it is still rising at one of those limits. At 300, 600 and 900 K its coefficient is under 100 μV/K in size, so the carriers' own conduction of heat would leave a poor thermoelectric.", "The remaining notes are on the crystal's structure and ground state.", "The ground state's bands, in r²SCAN, touch or overlap only slightly, and that functional can close a real gap."]}, "run_times": {"this_property": ["r²SCAN+SOC single point with band energies, 28 runs (22 atoms, 160 k-points): from 80 s (bands at 4 k-points) to 12 min (bands at 104 k-points) on 16 vCPUs, summing to 2.8 h.", "Gaussian-process model of a hybrid's correction to the bands, 3 runs: 2 to 3 s each on 4 vCPUs (AMD EPYC), summing to 8 s.", "HSE06+SOC single point with band energies, 2 runs (22 atoms, 12 k-points, light settings): 11 min (bands at 12 k-points) and 15 min (bands at 18 k-points) on 16 vCPUs (AMD EPYC).", "BoltzTraP2, band interpolation and Boltzmann transport, 3 runs (22 atoms, 8 bands): from 40 s (1,474 irreducible k-points) to 71 s (2,278 irreducible k-points) on 4 vCPUs (AMD EPYC), summing to 2.6 min.", "Together these used 52 vCPU-hours."]}}